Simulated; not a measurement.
{"formula": "Hf2Cu", "space_group": "I4/mmm", "property": "relaxed structure and ground state", "method": {"name": "AM05", "program": "VASP 6.6.1", "in_general": "The crystal is relaxed with density functional theory in VASP, a plane-wave PAW code, using AM05, a GGA functional, with spin. DFT starts from a learned potential's guess (PET-MAD or PET-OMat) where that lies near the starting structure, and from the starting structure too where the guess goes far. A few collinear magnetic orders are tried wherever a moment survives, and the relaxation keeps the starting symmetry unless such an order lowers it. All this is at 0 K, for perfectly ordered crystals, without zero-point energy, spin–orbit coupling, a Hubbard U or long-range dispersion forces. VASP gives the energies, forces and stresses, and our own optimiser moves the atoms and the cell, with the stress corrected for the finite cutoff."}, "values": {"volume_Å3_per_atom": 18.04, "density_g_per_cm3": 12.9, "formation_energy_eV_per_atom": -0.152, "band_gap_eV": 0.0, "magnetic_order": "none"}, "structure": {"cell": {"a": 3.137, "c": 11.004}, "sites": [["Hf", "4e", 0, 0, 0.3441], ["Cu", "2a", 0, 0, 0]], "relaxed_in": "AM05", "starting_structure": "a measured one from the Crystallography Open Database", "before_relaxation": {"space_group": "I4/mmm", "cell": {"a": 3.17, "c": 11.133}, "sites": [["Hf", "4e", 0, 0, 0.34], ["Cu", "2a", 0, 0, 0]]}}, "measured": ["Measured at an unlisted temperature: a = 3.170 Å and c = 11.133 Å (Transactions of the Metallurgical Society of AIME 224, 195, 1962; COD 1524980). The relaxed volume is 3.2% smaller. In the measured cell, the relaxed fractional coordinates put every atom within 0.05 Å of its measured place."], "notes_on_the_results": {"notes": ["Relaxed Hf₂Cu: space group I4/mmm, 3 atoms in the primitive cell, 18.04 Å³ per atom, 12.90 g/cm³", "Neighbours: Hf has 4 Cu at 2.80 Å and 9 Hf (4 at 3.03, 4 at 3.14 and 1 at 3.43 Å). Cu has 8 Hf at 2.80 Å and 4 Cu at 3.14 Å [distorted cuboctahedron].", "Formation energy: −0.152 eV per atom, from hcp Hf (space group P6_3/mmc) and fcc Cu (space group Fm-3m).", "Magnetism: no moments. No lower state came from starting with parallel spins.", "Band gap (AM05): none, so it is a metal. The density of states at the Fermi level, averaged over about 0.1 eV, is 0.46 per eV per atom."]}, "run_times": {"this_calculation": ["VASP, AM05 single point, 3 runs (3 atoms, light settings): from 10 s (400 k-points) to 23 s (400 k-points, spin-polarised) on 16 vCPUs (Intel Xeon), summing to 50 s.", "The learned potential PET-OMat, finite-difference Hessian to precondition DFT's relaxation, 2 runs (3 atoms): 12 to 13 s each on 4 vCPUs (Intel Xeon).", "VASP, AM05 relaxation, 2 runs (3 atoms, 3 steps): 35 s (400 k-points) and 92 s (2,304 k-points) on 16 vCPUs.", "VASP, AM05 single point with band energies (3 atoms, 800 k-points, bands at 184 k-points): 34 s on 16 vCPUs (AMD EPYC).", "Together these used 58 vCPU-minutes."]}}